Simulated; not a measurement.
{"formula": "K4La3YS8", "space_group": "R-3m", "property": "electric field gradients and quadrupole couplings", "method": {"name": "r²SCAN+rVV10", "program": "dft", "known_error": "In our tests on 74 crystals, 83 quadrupole couplings of various elements lay typically 10% from the measured ones, and within 25% four times in five, though small ones can be far off."}, "notes": ["The gradients are for atoms at rest. Vzz is the tensor's principal value of largest size. A coupling is the size of eQVzz/h, for the isotope's tabulated quadrupole moment Q (Stone, IAEA, INDC(NDS)-0833, 2021). A site's number counts its element's sites in the structure's order.", "The remaining notes are on the crystal's structure and ground state.", "The gap in r²SCAN+rVV10 is typically 20 to 30% too narrow, by our tests."], "values": {"sites": {"K1": {"Vzz_1e21_V_per_m2": -0.94, "asymmetry": 0.0, "isotope": "39K", "quadrupole_coupling_size_MHz": 1.37, "highest_NQR_line_MHz": 0.684}, "K2": {"Vzz_1e21_V_per_m2": -1.38, "asymmetry": 0.21, "isotope": "39K", "quadrupole_coupling_size_MHz": 2.01, "highest_NQR_line_MHz": 1.01}, "La": {"Vzz_1e21_V_per_m2": 6.29, "asymmetry": 0.24, "Vzz_axis": "at 69° to its shortest bond (to S)", "isotope": "139La", "quadrupole_coupling_size_MHz": 31.3, "highest_NQR_line_MHz": 6.68}, "Y": {"Vzz_1e21_V_per_m2": 1.85, "asymmetry": 0.0}, "S1": {"Vzz_1e21_V_per_m2": 0.74, "asymmetry": 0.0, "isotope": "33S", "quadrupole_coupling_size_MHz": 1.24, "highest_NQR_line_MHz": 0.622}, "S2": {"Vzz_1e21_V_per_m2": 1.57, "asymmetry": 0.35, "isotope": "33S", "quadrupole_coupling_size_MHz": 2.64, "highest_NQR_line_MHz": 1.34}}}, "structure": {"cell": {"a": 8.422, "c": 21.788}, "sites": [["K", "3a", 0, 0, 0], ["K", "9e", 0.5, 0, 0], ["La", "9d", 0.5, 0, 0.5], ["Y", "3b", 0, 0, 0.5], ["S", "6c", 0, 0, 0.2379], ["S", "18h", 0.1611, 0.8389, 0.5696]], "relaxed_in": "r²SCAN+rVV10", "starting_structure": "a calculated one from the Alexandria database"}, "ground_state": {"method": "r²SCAN+rVV10", "program": "dft", "energy_above_hull_meV_per_atom": 8, "magnetic_order": "none"}, "run_times": {"this_property": ["r²SCAN+rVV10 single point with electric field gradients (16 atoms, 108 k-points): 42 s on 4 vCPUs (Intel Xeon)."]}}